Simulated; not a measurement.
{"formula": "CsCu2Cl3", "space_group": "Cmcm", "property": "band gap under pressure", "method": {"name": "r²SCAN+rVV10, from cells of slightly less and more volume with the shape and atoms relaxed, at 0 K", "program": "dft", "known_error": "In our tests of r²SCAN on nine mostly stiff crystals without moments, the gap's dE/d ln V was on average 1.0 eV from the measured one and its dE/dP 7 meV per GPa, though a soft crystal's error per GPa can be many times that."}, "notes": ["The remaining notes are on the crystal's structure and ground state.", "A real form can lie above another if it is made at high pressure or temperature. DFT can also misrank two forms, as r²SCAN puts rutile above anatase, and hcp Co above bcc.", "r²SCAN binds monovalent Cu in halides too weakly against divalent Cu and the metal, by 0.3 to 0.5 eV for each Cu atom in our tests against measurement. So it makes the real CuCl, CuBr and CuI unstable, and halides with less Cu too stable.", "r²SCAN+rVV10 puts Cu's and Ag's filled d levels too high, so such a compound's gap is typically 1 to 2 eV too narrow, and can close."], "caution": "Some of these results are doubtful; see the notes after them.", "values": {"gap_slope_with_pressure_meV_per_GPa": 23.1, "gap_slope_with_log_volume_eV": -0.36, "least_direct_gap_slope_with_log_volume_eV": -0.36, "hydrostatic_bulk_modulus_GPa": 15.6}, "structure": {"cell": {"a": 9.677, "b": 11.539, "c": 5.308}, "sites": [["Cs", "4c", 0, 0.1798, 0.25], ["Cu", "8e", 0.3352, 0, 0], ["Cl", "4c", 0, 0.6112, 0.25], ["Cl", "8g", 0.2177, 0.8745, 0.25]], "relaxed_in": "r²SCAN+rVV10", "starting_structure": "a measured one from the Crystallography Open Database"}, "ground_state": {"method": "r²SCAN+rVV10", "program": "dft", "energy_above_hull_meV_per_atom": 32, "band_gap_eV": 2.27, "magnetic_order": "none"}, "notes_on_the_results": {"notes": ["With 2% less and more volume (steps of 0.02 in ln V), and the shape and atoms relaxed, the pressure changes by +0.34 and −0.29 GPa, which is a bulk modulus of 15.6 GPa. Each 1% of volume changes a by 0.36%, b by 0.79% and c by −0.16%.", "The r²SCAN+rVV10 gap changes by +7 meV when squeezed and by −7 meV when stretched, so dE/d ln V is −0.36 eV and dE/dP is 23.1 meV per GPa.", "The gap stays direct, so the least direct gap has nearly the same slope.", "Its elastic constants didn't settle whether the structure is mechanically stable, and these results are for it with its symmetry kept.", "A slope of under 1 eV in the volume is within the method's error, so even its sign is unsure.", "The remaining notes are on the crystal's structure and ground state.", "Its volume ends 6% smaller than in the measured structure from which it began, which is beyond the usual error.", "The crystal lies 32 meV per atom above another structure of this formula, one built by analogy with a form of CsCu₂BrCl₂, in space group P-1."]}, "run_times": {"this_property": ["r²SCAN+rVV10 relaxation in a fixed cell, 8 runs (12 atoms, 128 k-points): from 12 s to 18 s (both of those: 4 steps) on 16 vCPUs (AMD EPYC), summing to 2.1 min.", "r²SCAN+rVV10 single point with band energies (12 atoms, 32 k-points, bands at 19 k-points): 13 s on 4 vCPUs (AMD EPYC).", "r²SCAN+rVV10 single point with band energies, 2 runs (12 atoms, 32 k-points, bands at 40 k-points): 6 to 10 s each on 16 vCPUs (AMD EPYC).", "Together these used 39 vCPU-minutes."]}}